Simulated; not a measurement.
{"formula": "Co8Ir", "space_group": "I4/mmm", "property": "magnetic ground state among collinear orders", "method": {"name": "r²SCAN", "program": "dft", "known_error": "On metals of V to Ni other than oxides and halides in our tests, it told rightly whether a magnet has a net moment or is an antiferromagnet in 82 of 96, made strong magnets' net moments 14% too large on average, and gave moments to 13 of 22 that have no magnetic order. Its competing phases and elements may have used one too. Put on one zero, their energies agreed within 0.13 meV per atom in nine of ten, but about one magnetic run in fifty ended in another state."}, "notes": ["The moments are spins alone, and a site's is that within a sphere whose radius is about 0.4 of its atom's shortest bond.", "A label such as Co1 counts that element's sites, in the structure's order.", "The values with spin–orbit coupling rest on a further run, with no atom moved and the spins started along c. All the others leave it out.", "Moments that are too large can reverse the polarisation's sign, as they do in iron.", "r²SCAN puts the magnetic metals Cr, Fe and Co too low in energy beside many of their compounds, so one that has been made can seem unstable, most of all where that element is among its competing phases.", "In our tests r²SCAN made most magnetic metals' net moments too large, a few by over half. A weak moment can be several times too large, and even a large one may not be real.", "The magnetic orders were compared without spin–orbit coupling, which is strong on Ir, and can change which is lowest."], "caution": "Some of these results are doubtful; see the notes after them.", "values": {"magnetic_order": "ferromagnetic", "kind_of_order_is_decided_in_this_method": true, "net_moment_μB_per_formula_unit": 16.03, "magnetisation_T": 1.83, "site_moments_μB": {"Co1": 2.01, "Co2": 2.0, "Ir": 0.83}, "spin_polarisation_at_fermi_level_percent": -58, "with_spin_orbit": {"sizes_of_spin_moments_μB": {"Co": 1.99, "Ir": 0.81}, "net_spin_moment_μB_per_formula_unit": 15.86}, "without_it_on_the_same_k_points": {"sizes_of_spin_moments_μB": {"Co": 1.99, "Ir": 0.83}, "net_spin_moment_μB_per_formula_unit": 15.89}, "list_of_orders": [{"order": "parallel spins", "energy_meV_per_magnetic_atom": 0}, {"order": "spins opposed in none of the Co2–Co2 pairs at 2.46 Å, half of the Co1–Co1 pairs at 2.48 Å, none of the Co1–Co2 pairs at 2.50 Å and half of the Co2–Co2 pairs at 2.50 Å (0.3 μB on Ir)", "energy_meV_per_magnetic_atom": 211}, {"order": "spins opposed in none of the Co2–Co2 pairs at 2.46 Å, all of the Co1–Co1 pairs at 2.48 Å, half of the Co1–Co2 pairs at 2.50 Å and none of the Co2–Co2 pairs at 2.50 Å (no moment on Ir)", "energy_meV_per_magnetic_atom": 235}, {"order": "spins opposed in all of the Co2–Co2 pairs at 2.46 Å, none of the Co1–Co1 pairs at 2.48 Å, half of the Co1–Co2 pairs at 2.50 Å and half of the Co2–Co2 pairs at 2.50 Å (0.3 μB on Ir)", "energy_meV_per_magnetic_atom": 263}]}, "structure": {"cell": {"a": 7.567, "c": 3.575}, "sites": [["Co", "8h", 0.3299, 0.3299, 0], ["Co", "8i", 0.3372, 0, 0], ["Ir", "2a", 0, 0, 0]], "relaxed_in": "r²SCAN", "starting_structure": "a calculated one from the Alexandria database"}, "ground_state": {"method": "r²SCAN", "program": "dft", "energy_above_hull_meV_per_atom": 14}, "notes_on_the_results": {"notes": ["By their coarse meshes of k-points, the list's energies can be several meV off.", "The polarisation is averaged over about 0.1 eV, and is negative since it favours the minority spin.", "This is the lowest state found from 12 collinear starts. The list's distances and energies, per Co, are from rougher runs with fewer k-points, on the structure relaxed from parallel spins. With the two compared states relaxed and with the full k-points, the best other state of short period lies 215 meV per Co higher. An order that turns over less often, as with two layers up and two down, lies closer to parallel spins, at +183 meV per Co with the full k-points, but isn't counted as the best other state. The list leaves out further states, from +285 up."]}}